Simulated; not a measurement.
{"formula": "KNa2CuO2", "space_group": "I4mm", "property": "relaxed structure and formation energy", "method": {"name": "r²SCAN", "program": "dft", "known_error": "On oxides and halides in our tests, it missed measured formation enthalpies by 0.07 eV per atom and volumes by 1% on average. Its competing phases and elements may have used any of our builds. Put on one zero, their energies agreed within 0.13 meV per atom in nine of ten, but about one magnetic run in fifty ended in another state."}, "notes": ["A learned potential took the relaxation's first steps, and DFT finished it. No distortion of lower symmetry was looked for, except any that an order of spins or orbitals brings, so the crystal may be unstable against one.", "The hull is built from a list of measured and predicted phases of these elements, in the same method. Most of those were relaxed by a learned potential and then loosely by DFT, which in a few left the potential's cell as it was.", "In our tests the cohesive energies of 22 transition metals missed by 0.4 eV per atom on average, and a compound carries its elements' errors in proportion.", "A label such as O1 counts that element's sites, in the structure's order.", "The formation energy is relative to bcc K, bcc Na, fcc Cu and O₂ molecules.", "A real form can lie above another if it is made at high pressure or temperature. DFT can also misrank two forms, as r²SCAN puts rutile above anatase, and hcp Co above bcc.", "r²SCAN binds monovalent Cu in oxides too weakly against divalent Cu and the metal, by about 0.1 eV for each Cu atom in our test against measurement. So it makes Cu₂O unstable against CuO and Cu, though the real one is stable.", "r²SCAN puts Cu's and Ag's filled d levels too high, so such a compound's gap is typically 0.8 to 1.5 eV too narrow, and can close."], "structure": {"cell": {"a": 4.355, "c": 10.601}, "sites": [["K", "2a", 0, 0, 0], ["Na", "4b", 0, 0.5, 0.2035], ["Cu", "2a", 0, 0, 0.4288], ["O", "2a", 0, 0, 0.2606], ["O", "2a", 0, 0, 0.5978]], "relaxed_in": "r²SCAN", "before_relaxation": {"source": "a calculated one from the Materials Project", "space_group": "I4mm", "cell": {"a": 4.39, "c": 10.944}, "sites": [["K", "2a", 0, 0, 0], ["Na", "4b", 0, 0.5, 0.2003], ["Cu", "2a", 0, 0, 0.4228], ["O", "2a", 0, 0, 0.2575], ["O", "2a", 0, 0, 0.589]]}}, "values": {"formation_energy_eV_per_atom": -1.234, "energy_above_hull_meV_per_atom": 7, "cohesive_energy_eV_per_atom": 3.33, "band_gap_eV": 2.01, "gap_is_direct": false, "least_direct_gap_eV": 2.35, "density_g_per_cm3": 2.98, "volume_Å3_per_atom": 16.76, "magnetic_order": "none", "dimensions_of_bonding": 3, "is_polar": true, "nearest_neighbours_Å": {"Cu–O": 1.78, "Na–O": 2.26, "K–O": 2.76}, "neighbours": {"K": "5 O (1 at 2.76 and 4 at 3.25 Å), 4 Na at 3.06 Å and 4 Cu at 3.17 Å", "Na": "4 O (2 at 2.26 and 2 at 2.45 Å) [NaO₄, with angles of 97, 126 and 149°]", "Cu": "2 O at 1.78 and 1.79 Å (180° apart)", "O1": "1 Cu at 1.78 Å, 4 Na at 2.26 Å and 1 K at 2.76 Å [OCuNa₄K octahedron, angles 74 to 106°]", "O2": "1 Cu at 1.79 Å, 4 Na at 2.45 Å and 4 K at 3.25 Å"}, "shortest_distances_of_other_pairs_Å": {"Na–Na": 3.08, "Na–Cu": 3.23}, "lowest_mixture_of_other_formulas": [{"formula": "Na3CuO2", "space_group": "P4_2/mnm", "share_of_atoms": 0.667, "formation_energy_eV_per_atom": -1.242, "structure_is_from": "the Materials Project"}, {"formula": "K3CuO2", "space_group": "P4_12_12", "share_of_atoms": 0.333, "formation_energy_eV_per_atom": -1.193, "structure_is_from": "the Materials Project"}], "energy_above_that_mixture_meV_per_atom": -9}, "notes_on_the_results": {"notes": ["Through its 4 O, Na shares edges with 4 Na, and corners with 4 Na (Na–O–Na 126 to 149°). That count leaves out K and Cu.", "The crystal lies 7 meV per atom above another structure of this formula, one from Alexandria in space group Pnnm. That structure has a formation energy of −1.241 eV per atom and 17.0 Å³ per atom, and is listed with 12 atoms in its primitive cell. On its own mesh of k-points, that structure's gap is 2.0 eV in r²SCAN.", "The relaxed crystal is itself among the listed phases, one from the Materials Project, and the Materials Project or the COD lists a sample in its space group.", "No moments survive from a start with parallel spins.", "The band gap is indirect, from the zone-boundary point k = (0, 0, 1) to Γ. The least direct gap lies at Γ. Here k is in the reciprocal axes of the conventional cell."]}, "run_times": {"relaxation_and_ground_state": ["r²SCAN single point, 2 runs (6 atoms): 8 s (128 k-points, spin-polarised) and 8 s (400 k-points) on 4 vCPUs (AMD EPYC).", "r²SCAN relaxation (6 atoms, 128 k-points, 4 steps): 8 s on 4 vCPUs (AMD EPYC).", "r²SCAN single point with band energies, 2 runs (6 atoms, 128 k-points): 6 s (bands at 6 k-points) and 10 s (bands at 60 k-points) on 4 vCPUs (AMD EPYC).", "Together these used 2.7 vCPU-minutes."]}}